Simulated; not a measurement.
{"material": "amorphous SiO₂/largely crystalline HfO₂ with an oxide layer of Mo, at 10.9×10¹⁴ cations/cm²", "family": "thinner and thicker dipole layers between amorphous silica and largely crystalline hafnia", "design": {"dopant": "Mo", "codopant": null, "share": 50, "cations": 12}, "added_cations_1e14_per_cm2": {"Mo": 10.88}, "method": "Learned potentials made this structure. NEP89 quenched the two films, and PET-MAD relaxed them, and then, with every mass set to 25 u, melted the middle of the stack at 5000 K, held it at 3200 K for 4.5 ps, cooled it to 1400 K in 9 ps and then to 100 K, and relaxed it. r²SCAN at 500 eV (PAW, Γ point, dipole correction) then relaxed it for up to 12 steps, towards 0.12 eV/Å. Atoms tagged 0 stayed where the potentials put them, and those tagged 2 moved as one body. The undoped stacks' and crystalline oxides' values were calculated beforehand in the DFT code, with the same PAW files. A threshold shift is the vacuum step of a blank, which is the same stack with a layer of HfO₂, less this stack's. The blank's layer has as many cations as this one. What HSE06 adds to the blank is taken from a blank with eight. No cell was tested for whether bonds still join the silica to the hafnia.", "check_against_measurements": "At this dose the method failed its check. With La, Al and Y, mean shifts from the blank were 0.37 V off, where predicting no shift gives 0.29, though the three came out in the measured order. From the stack with no layer, which wasn't the check's zero, they were 0.20 V off. The measured values were interpolated or scaled from other doses, and the other elements and quantities are unchecked at this one. No measured shift was compared for Mo.", "limits": "There is no silicon channel, gate metal or fixed charge, and the layer was put at the interface by hand. The potentials have no explicit long-range electrostatics. PET-MAD's energies favour large dipoles more than r²SCAN's do, so it probably exaggerates differences between layers. The slab's free faces can set its gap. The melt's height is fixed by an assumed volume for each oxide, which the added thickness mostly repeats.", "note": "This is one small glass. Its step scatters from glass to glass by 0.6 to 1.2 V, depending on the layer, so only the mean of many is a prediction. A state's shares are as the DFT code divides it among the atoms, and another division would give other shares.", "zero_of_the_shifts": "The blank only adds HfO₂ to HfO₂, which should shift nothing, yet its vacuum step lies 0.41 ± 0.05 V from that of the stack with no layer, for an unknown cause. So the zero of these shifts is unsure by about that much, and those from the blank were mostly more negative than the measured ones.", "threshold_shift_of_all_cells_V": {"mean": -0.455, "standard_error": 0.092, "cells": 126, "mean_from_the_stack_with_no_layer": -0.041}, "r2SCAN": {"vacuum_step_hafnia_less_silica_eV": -1.434, "slab_gap_eV": 2.298, "highest_filled_state_shares": {"O": 0.95, "Si": 0.0, "Hf": 0.05, "Mo": 0.0}, "lowest_empty_state_shares": {"O": 0.37, "Si": 0.0, "Hf": 0.04, "Mo": 0.59}, "threshold_shift_V": -0.397, "largest_force_left_eV_per_angstrom": 0.509, "dopants": {"Mo": {"effective_coordination_number": 4.32, "oxygen_bond_angstrom": 1.814, "share_of_its_oxygens_on_Si": 0.04, "share_of_its_oxygens_on_Hf": 0.6}}, "Si_O_Si_bridges": 47, "oxygens_on_one_Si": 2, "O_O_bonds": 0}, "structure_from_the_learned_potentials": {"cell_angstrom": [10.5, 10.5, 33.0], "elements": "O Si O Si O O O Si Si Si Si O O O O O O O Si O O O O O O O O Si Si O O O Si Si Si Si O O O O O Si O Si Si O O Si O O O Si Si Si O O Si O O O O O O O O O O Si Si O O Si O O O Hf Hf O O O O Hf Hf O O Hf O O O Hf Hf O Hf O O O O O O Hf Hf Hf O Hf Hf O O O O O O O O O Hf Hf Hf O O O O Hf Hf O O O Hf O O Hf O Hf Hf O Hf O O O O Hf O O O O O Mo O O O Mo O O Mo Mo O Mo O Mo O O O O O O O Mo O O Mo O Mo O O O Mo O O O O O O O Mo O O O O O O Mo O O", "tags": "000111001000100001110011001000101100001100001110000111111100111110111110122111221122221221111121112222111211111111122221222222111121212122122222111111111111111111111111111111111111111111111111", "positions_angstrom": [[5.39, 8.342, 5.82], [2.246, 3.444, 5.904], [2.34, 6.485, 7.888], [2.513, 9.022, 11.433], [9.126, 5.256, 10.631], [6.262, 9.392, 12.584], [1.194, 2.421, 5.186], [0.856, 8.887, 6.402], [8.906, 4.106, 9.522], [4.861, 2.137, 6.518], [2.404, 6.354, 6.258], [0.125, 1.775, 7.511], [9.796, 9.397, 10.22], [1.341, 10.381, 5.964], [5.27, 7.155, 8.135], [6.27, 3.005, 6.53], [5.158, 4.375, 8.378], [3.228, 3.786, 9.889], [1.776, 1.368, 11.162], [5.707, 6.722, 12.531], [3.773, 2.955, 5.611], [7.704, 4.504, 8.414], [4.148, 7.759, 20.95], [3.859, 4.89, 12.124], [3.962, 6.274, 5.89], [1.108, 8.76, 8.0], [2.516, 8.138, 10.064], [6.443, 4.4, 7.383], [5.823, 9.786, 6.433], [7.312, 9.922, 5.844], [7.432, 10.407, 10.388], [1.628, 7.661, 5.664], [5.335, 5.146, 12.732], [6.824, 2.785, 11.285], [0.986, 2.712, 8.491], [5.941, 8.342, 8.991], [6.418, 5.698, 6.391], [5.719, 9.681, 8.062], [2.803, 0.112, 11.197], [1.015, 8.985, 12.099], [4.353, 1.982, 8.069], [0.433, 1.247, 6.008], [5.031, 0.62, 5.96], [8.786, 10.09, 6.397], [10.227, 9.914, 11.71], [5.298, 8.342, 10.439], [3.688, 8.469, 12.416], [1.553, 7.498, 8.901], [9.752, 8.802, 6.134], [9.444, 0.815, 5.545], [1.853, 4.984, 5.568], [2.673, 4.11, 11.38], [0.04, 5.936, 11.043], [5.26, 8.216, 12.054], [0.322, 0.926, 11.723], [5.279, 3.59, 21.85], [7.365, 10.449, 12.019], [5.542, 2.533, 10.318], [0.121, 3.906, 9.138], [8.699, 10.322, 8.012], [7.578, 8.187, 9.106], [6.474, 4.174, 12.079], [0.415, 9.891, 21.95], [0.363, 6.802, 9.713], [1.592, 1.742, 9.607], [2.088, 3.343, 7.502], [8.788, 4.373, 17.678], [8.412, 9.565, 9.401], [4.539, 3.139, 9.2], [8.194, 2.902, 10.374], [7.004, 1.517, 12.304], [5.295, 6.881, 6.533], [8.836, 9.805, 17.292], [7.773, 0.564, 27.81], [7.445, 9.314, 25.997], [1.947, 4.005, 22.484], [5.118, 1.351, 17.401], [6.258, 7.436, 24.183], [10.214, 0.569, 27.759], [4.916, 9.32, 25.8], [5.198, 5.564, 19.482], [9.942, 5.838, 23.678], [1.082, 4.064, 26.285], [2.522, 4.063, 27.812], [4.963, 7.568, 27.759], [8.918, 5.814, 27.385], [7.887, 6.964, 17.879], [7.773, 4.064, 27.814], [2.195, 2.314, 25.998], [7.254, 4.258, 22.301], [9.21, 3.656, 19.734], [8.424, 6.112, 22.197], [4.912, 2.342, 23.511], [5.95, 0.497, 24.234], [2.523, 0.563, 27.812], [1.826, 0.618, 20.468], [5.825, 8.428, 15.49], [4.493, 2.404, 15.696], [7.445, 2.315, 25.998], [3.667, 5.813, 27.386], [3.668, 9.312, 27.385], [6.332, 4.065, 26.287], [7.046, 1.393, 16.451], [4.605, 5.636, 23.675], [4.496, 9.477, 23.736], [2.195, 9.314, 25.997], [6.219, 5.475, 16.542], [0.68, 2.097, 22.618], [6.003, 4.146, 24.158], [8.034, 0.736, 20.909], [0.696, 4.128, 24.11], [8.589, 4.329, 24.041], [3.367, 4.787, 16.521], [3.434, 0.794, 23.874], [9.426, 2.535, 23.675], [1.082, 0.564, 26.286], [8.919, 2.314, 27.387], [10.214, 4.069, 27.756], [10.168, 2.321, 25.801], [0.986, 0.234, 24.176], [7.773, 7.564, 27.811], [1.083, 7.564, 26.284], [8.918, 9.314, 27.386], [2.522, 7.562, 27.81], [10.167, 9.323, 25.8], [10.166, 5.823, 25.8], [9.926, 9.347, 23.684], [4.044, 10.272, 16.803], [9.08, 1.881, 18.647], [2.216, 7.359, 22.333], [2.195, 5.813, 25.997], [5.187, 3.536, 19.83], [6.332, 7.564, 26.286], [8.337, 9.109, 22.285], [6.332, 0.563, 26.285], [3.287, 7.554, 16.071], [7.445, 5.813, 25.999], [10.214, 7.569, 27.756], [4.246, 1.749, 19.26], [3.668, 2.313, 27.387], [4.917, 2.32, 25.803], [4.963, 4.068, 27.758], [4.964, 0.566, 27.758], [4.916, 5.823, 25.802], [0.739, 3.136, 20.119], [7.984, 5.133, 16.295], [2.013, 2.221, 17.866], [2.32, 2.646, 12.001], [1.155, 5.629, 14.665], [2.282, 2.356, 19.514], [8.768, 7.589, 24.068], [7.307, 2.289, 23.005], [4.818, 4.142, 16.028], [1.957, 0.687, 22.586], [8.914, 6.421, 15.315], [4.556, 8.524, 16.604], [5.515, 0.994, 21.856], [7.157, 0.422, 22.314], [5.176, 8.077, 18.365], [1.203, 9.844, 18.346], [7.224, 3.819, 20.192], [3.211, 5.628, 22.167], [6.472, 0.301, 18.669], [5.992, 6.092, 22.183], [5.168, 4.752, 14.299], [9.341, 7.172, 18.796], [2.829, 9.472, 22.42], [3.433, 3.873, 23.881], [7.338, 7.573, 22.716], [5.513, 3.383, 17.751], [10.471, 6.77, 14.298], [0.094, 7.148, 17.672], [8.844, 9.972, 12.576], [7.917, 3.889, 15.159], [5.439, 7.237, 19.944], [0.539, 8.284, 14.748], [0.85, 7.652, 23.955], [3.698, 7.535, 23.807], [8.788, 0.552, 23.724], [2.989, 2.176, 21.939], [0.788, 5.783, 22.162], [9.189, 3.49, 21.764], [8.002, 0.691, 17.795], [9.583, 8.816, 19.786], [1.679, 7.985, 20.356], [1.339, 5.017, 11.374], [3.14, 3.926, 19.923], [9.594, 5.686, 19.784], [10.168, 6.71, 12.428], [0.819, 9.464, 19.938], [7.083, 7.648, 20.56], [6.017, 9.136, 22.413]]}, "structure_after_r2SCAN": {"cell_angstrom": [10.5, 10.5, 33.0], "elements": "O Si O Si O O O Si Si Si Si O O O O O O O Si O O O O O O O O Si Si O O O Si Si Si Si O O O O O Si O Si Si O O Si O O O Si Si Si O O Si O O O O O O O O O O Si Si O O Si O O O Hf Hf O O O O Hf Hf O O Hf O O O Hf Hf O Hf O O O O O O Hf Hf Hf O Hf Hf O O O O O O O O O Hf Hf Hf O O O O Hf Hf O O O Hf O O Hf O Hf Hf O Hf O O O O Hf O O O O O Mo O O O Mo O O Mo Mo O Mo O Mo O O O O O O O Mo O O Mo O Mo O O O Mo O O O O O O O Mo O O O O O O Mo O O", "tags": "000111001000100001110011001000101100001100001110000111111100111110111110122111221122221221111121112222111211111111122221222222111121212122122222111111111111111111111111111111111111111111111111", "positions_angstrom": [[5.39, 8.342, 5.82], [2.246, 3.444, 5.904], [2.34, 6.485, 7.888], [2.516, 9.022, 11.422], [9.16, 5.222, 10.653], [6.26, 9.383, 12.597], [1.194, 2.421, 5.186], [0.856, 8.887, 6.402], [8.912, 4.1, 9.518], [4.861, 2.137, 6.518], [2.404, 6.354, 6.258], [0.125, 1.775, 7.511], [9.794, 9.385, 10.214], [1.341, 10.381, 5.964], [5.27, 7.155, 8.135], [6.27, 3.005, 6.53], [5.158, 4.375, 8.378], [3.274, 3.78, 9.926], [1.781, 1.364, 11.159], [5.721, 6.718, 12.473], [3.773, 2.955, 5.611], [7.704, 4.504, 8.414], [5.22, 7.524, 20.766], [3.905, 4.809, 12.223], [3.962, 6.274, 5.89], [1.108, 8.76, 8.0], [2.519, 8.132, 10.06], [6.443, 4.4, 7.383], [5.823, 9.786, 6.433], [7.312, 9.922, 5.844], [7.429, 10.394, 10.387], [1.628, 7.661, 5.664], [5.403, 5.144, 12.722], [6.849, 2.764, 11.265], [0.986, 2.712, 8.491], [5.941, 8.342, 8.991], [6.418, 5.698, 6.391], [5.719, 9.681, 8.062], [2.804, 0.107, 11.18], [1.018, 8.978, 12.089], [4.353, 1.982, 8.069], [0.433, 1.247, 6.008], [5.031, 0.62, 5.96], [8.786, 10.09, 6.397], [10.228, 9.907, 11.699], [5.295, 8.365, 10.433], [3.686, 8.464, 12.404], [1.553, 7.498, 8.901], [9.752, 8.802, 6.134], [9.444, 0.815, 5.545], [1.853, 4.984, 5.568], [2.718, 4.089, 11.416], [0.078, 5.906, 11.036], [5.255, 8.217, 12.04], [0.323, 0.918, 11.706], [6.285, 3.653, 21.724], [7.368, 10.436, 12.017], [5.57, 2.507, 10.302], [0.121, 3.906, 9.138], [8.699, 10.322, 8.012], [7.578, 8.181, 9.1], [6.516, 4.169, 12.038], [1.495, 9.748, 21.738], [0.37, 6.786, 9.711], [1.606, 1.761, 9.611], [2.088, 3.343, 7.502], [9.456, 4.057, 17.601], [8.41, 9.558, 9.396], [4.56, 3.129, 9.202], [8.217, 2.878, 10.358], [7.013, 1.506, 12.302], [5.295, 6.881, 6.533], [9.62, 9.506, 17.651], [8.805, 0.499, 27.58], [8.477, 9.249, 25.767], [2.859, 3.892, 22.173], [6.244, 1.295, 17.107], [7.28, 7.695, 23.941], [11.246, 0.504, 27.529], [5.948, 9.255, 25.57], [6.4, 5.297, 19.48], [10.968, 5.777, 23.445], [2.114, 3.999, 26.055], [3.554, 3.997, 27.582], [5.995, 7.503, 27.529], [9.951, 5.749, 27.155], [8.677, 6.648, 17.869], [8.805, 3.999, 27.584], [3.228, 2.249, 25.768], [8.304, 4.233, 22.16], [10.319, 3.495, 19.637], [9.46, 6.065, 21.978], [5.91, 2.269, 23.281], [7.007, 0.43, 23.942], [3.555, 0.498, 27.582], [2.841, 0.506, 20.258], [7.45, 8.162, 15.375], [5.313, 2.391, 15.708], [8.477, 2.25, 25.768], [4.699, 5.748, 27.156], [4.7, 9.247, 27.155], [7.364, 4.0, 26.057], [8.23, 1.151, 16.352], [5.552, 5.435, 23.425], [5.606, 9.307, 23.48], [3.227, 9.249, 25.767], [6.714, 5.635, 16.56], [1.752, 1.965, 22.472], [7.015, 4.043, 23.973], [9.26, 0.741, 20.772], [1.706, 4.06, 23.87], [9.606, 4.284, 23.88], [4.078, 4.629, 16.744], [4.524, 0.66, 23.617], [10.474, 2.481, 23.501], [2.114, 0.499, 26.056], [9.951, 2.249, 27.157], [11.246, 4.004, 27.526], [11.2, 2.256, 25.571], [2.072, 0.103, 23.955], [8.806, 7.499, 27.581], [2.115, 7.499, 26.054], [9.95, 9.249, 27.156], [3.555, 7.497, 27.58], [11.199, 9.258, 25.57], [11.198, 5.758, 25.57], [10.969, 9.283, 23.471], [5.625, 10.015, 16.507], [10.343, 1.726, 18.541], [3.268, 7.254, 22.1], [3.227, 5.747, 25.767], [6.314, 3.162, 19.747], [7.364, 7.499, 26.056], [9.369, 9.1, 22.084], [7.364, 0.498, 26.055], [4.786, 7.527, 15.438], [8.477, 5.748, 25.769], [11.246, 7.504, 27.526], [5.157, 1.53, 18.887], [4.7, 2.248, 27.157], [5.95, 2.254, 25.573], [5.995, 4.003, 27.528], [5.996, 0.5, 27.528], [5.948, 5.757, 25.572], [1.923, 3.165, 20.154], [8.447, 4.877, 16.424], [2.762, 2.178, 17.746], [2.319, 2.629, 12.018], [1.75, 5.966, 14.372], [3.337, 2.231, 19.311], [9.791, 7.529, 23.836], [8.413, 2.251, 22.828], [5.502, 4.182, 16.032], [3.041, 0.567, 22.369], [9.505, 5.899, 15.346], [6.047, 8.24, 16.312], [6.686, 1.16, 21.451], [8.234, 0.417, 22.081], [6.173, 7.857, 18.198], [2.068, 9.739, 18.155], [8.336, 3.554, 20.126], [4.182, 5.475, 21.921], [7.55, 0.665, 18.759], [7.055, 6.055, 22.116], [5.413, 4.808, 14.313], [10.232, 7.034, 18.596], [3.923, 9.341, 22.189], [4.405, 3.707, 23.638], [8.381, 7.56, 22.49], [6.589, 3.35, 17.643], [10.779, 6.775, 14.238], [0.833, 7.077, 17.329], [8.848, 9.97, 12.568], [7.944, 3.716, 15.288], [6.518, 7.012, 19.767], [0.511, 8.366, 14.734], [1.881, 7.565, 23.737], [4.738, 7.37, 23.564], [9.86, 0.494, 23.538], [4.051, 2.052, 21.687], [1.785, 5.735, 21.908], [10.329, 3.506, 21.64], [9.081, 0.618, 17.844], [10.682, 8.497, 19.76], [2.837, 7.889, 20.08], [1.394, 5.012, 11.371], [4.321, 3.737, 19.642], [10.669, 5.514, 19.454], [10.228, 6.675, 12.436], [1.858, 9.308, 19.769], [8.138, 7.548, 20.395], [7.042, 9.201, 22.044]]}, "run_times": ["melt and quench of 2 cells with the learned potential PET-MAD, 64 runs (192 atoms): 2,609 to 7,186 s each on 4 vCPUs (AMD EPYC, Intel Xeon).", "r²SCAN relaxation, 127 runs (192 atoms): 134 to 1,825 s each on 16 vCPUs (AMD EPYC, Intel Xeon).", "HSE06 single point, 4 runs (192 atoms): 673 to 874 s each on 16 vCPUs (AMD EPYC)."]}